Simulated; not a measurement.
{"formula": "Rb2AsBr5", "space_group": "I4mm", "property": "Bader charges", "method": {"name": "r²SCAN+rVV10, with Bader's analysis of the density", "program": "our DFT code", "known_error": "In our tests on over 100 crystals, our DFT code's and VASP's mean charges of an element differed by 0.01 e in the median, and by about 0.3 e at most, in perchlorates, where our DFT code's match a calculation with all the electrons."}, "notes": ["Sites are numbered by element in the order of the structure's list, and are given only where an element's atoms differ by 0.05 e or more.", "A Bader charge is not an oxidation state: in a salt it's usually smaller, and in an alloy it also counts how the atoms share the space.", "Our own script averages the atoms' charges, and gives any maximum of the density on a bond between two like atoms of a non-metal or metalloid to those atoms.", "The remaining notes are on the crystal's structure and ground state.", "The gap of a halide in r²SCAN+rVV10 is typically 25 to 35% too narrow, by our tests."], "values": {"mean_charges_e": {"Rb": 0.86, "As": 1.02, "Br": -0.55}, "charges_of_unlike_sites_e": {"Br1": -0.37, "Br2": -0.6}, "mean_basin_volumes_Å3": {"Rb": 29.0, "As": 18.8, "Br": 38.3}}, "structure": {"cell": {"a": 7.789, "c": 9.278}, "sites": [["Rb", "4b", 0, 0.5, 0], ["As", "2a", 0, 0, 0.2403], ["Br", "2a", 0, 0, 0.9874], ["Br", "8c", 0.241, 0.241, 0.2501]], "relaxed_in": "r²SCAN+rVV10", "starting_structure": "a calculated one from the Open Quantum Materials Database"}, "ground_state": {"method": "r²SCAN+rVV10", "program": "our DFT code", "energy_above_hull_meV_per_atom": 31, "magnetic_order": "none"}, "notes_on_the_results": {"notes": ["The basins leave out 5% of the cell, where the density is under 0.001 electrons per bohr³."]}, "run_times": {"this_property": ["Our DFT code, r²SCAN+rVV10 single point with Bader charges (8 atoms, 5×5×5 k-mesh): 26 s on 4 vCPUs (Intel Xeon)."]}}